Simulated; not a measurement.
{"formula": "KCl", "space_group": "Fm-3m", "property": "quasiparticle band gap", "method": {"name": "G₀W₀ from r²SCAN, without phonons or spin–orbit coupling", "program": "dft", "known_error": "In our tests on 11 crystals to which it gave over 7 eV, G₀W₀ from r²SCAN missed the measured band gap by 0.45 eV on average and by up to 0.9, and was too wide in all five oxides and too narrow in three of four fluorides."}, "notes": ["Excitons absorb light below this gap: in our calculations on halides by 0.1 eV in a network with a narrow gap, as in PbI₂, and by 0.5 to 2.3 eV where the gap is wide or the complexes are separate, as in NaCl, LiF and Cs₂TiBr₆.", "The DFT code gives the quasiparticle levels, and our own scripts extrapolate them in plane waves and k-points and interpolate them onto a denser mesh of k-points."], "caution": "The crystal's structure or ground state is in some doubt; see the notes after the results.", "values": {"band_gap_eV": 8.6, "gap_type": "direct", "valence_top_at": "Γ", "conduction_bottom_at": "Γ", "least_direct_gap_eV": 8.6, "numerical_error_eV": 0.06, "quasiparticle_weight_at_valence_top": 0.82, "quasiparticle_weight_at_conduction_bottom": 0.88, "gap_between_the_same_states_in_r²SCAN_eV": 5.93, "gap_between_the_same_states_with_bare_exchange_eV": 13.5}, "measured": ["The measured band gap is 8.7 eV, at an unstated temperature, taken here to be of the form with space group Fm-3m (quoted by Aguado et al., arXiv:cond-mat/9809176, 1998).", "A measured gap includes the effects of vibrations and of spin–orbit coupling, which usually narrow it, and an optical one is lower again by the exciton's binding. Where the gap is indirect, a value that isn't said to be direct or indirect may be the lowest direct gap.", "Measured: band gap 8.6 eV (rocksalt, 80 K, direct, Γ15(3/2)-Γ1 interband threshold, optical absorption).", "Measured: band gap 8.7 eV (single crystal, direct).", "Measured: band gap 8.1 eV (threshold of recombination-luminescence excitation).", "Measured: band gap 8.4 eV (direct)."], "structure": {"cell": {"a": 6.235}, "sites": [["K", "4a", 0, 0, 0], ["Cl", "4b", 0.5, 0.5, 0.5]], "relaxed_in": "r²SCAN+rVV10", "starting_structure": "a measured one from the Crystallography Open Database"}, "ground_state": {"method": "r²SCAN+rVV10", "program": "dft", "energy_above_hull_meV_per_atom": 0, "band_gap_eV": 5.82, "magnetic_order": "none"}, "notes_on_the_results": {"notes": ["G₀W₀ starts from r²SCAN without rVV10, whose gap on this structure is 5.93 eV.", "On 128 k-points, with the screening and the empty bands cut off at 100 eV, G₀W₀'s gap is an unconverged 8.27 eV. Extrapolating the mesh, from 64 and 128 points, changes that by −0.01 eV. Extrapolating the basis, by runs with harder PAW files and cutoffs of up to 600 eV on a coarser mesh, changes it by +0.34 eV. The numerical error is about ±0.06 eV, mostly from the basis.", "The remaining notes are on the crystal's structure and ground state.", "Learned potentials relaxed some other structures of this formula and put them higher, and DFT didn't calculate them, so one may still be lower."]}, "run_times": {"this_property": ["G₀W₀@r²SCAN quasiparticle energies with their ground state, 6 runs (2 atoms): from 5 s (2×2×2 k-mesh, 146 bands, 100 eV screening cutoff) to 39 s (2×2×2 k-mesh, 2,030 bands, 600 eV screening cutoff) on 4 vCPUs (Intel Xeon), summing to 86 s."]}}